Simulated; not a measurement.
{"formula": "Rh3IrGe4", "space_group": "Pm", "property": "orbital make-up of the electronic states", "method": {"name": "r²SCAN, with Löwdin's projections of the states", "program": "our DFT code", "known_error": "In our tests on 61 crystals, our DFT code and VASP agreed within 0.05 eV on a centre and 1 point on a share nine times in ten, but another choice of orbitals often changes a share by 10 to 60% of itself, and typically moves a centre by 0.1 eV, or by 0.3 for an early metal's d and 0.7 for a metal's p."}, "notes": ["Our DFT code projects the states on free atoms' orbitals, made orthogonal by Löwdin's method, and our own script averages over energy, so counts and shares are approximate.", "A shell's centre is the mean energy of the middle 80% of its filled states, over all its element's atoms, and its marks are the means around their 10% and 90% points. Its count includes its share of the bonds, so a formally empty shell has one too.", "Energies are from the Fermi level, and states are counted down to −12 eV, or −17 for Ge 4s and Ge 4p. A shell may have gaps between its marks, so its centre is a mean and needn't be a level. Weight in a distant band can pull a mark far out, and the centre too.", "Densities of states are of both spins, and are converged to about 5%, except beside narrow peaks and in dips. Those at the Fermi level are averaged over about 0.1 eV, so beside a steep edge they take in its tail.", "The rest of the states lies in shells that aren't named, such as most elements' outer s, or in no orbital, as between the atoms. Most metals' empty p shells aren't projected on, so their neighbours' counts and shares take in part of that weight.", "These states are calculated without spin–orbit coupling, which would split Ir 5d."], "values": {"filled_shells": {"Rh 4d": {"electrons_per_atom": 8.4, "centre_eV": -2.69, "lower_mark_eV": -5.2, "upper_mark_eV": -0.9}, "Ir 5d": {"electrons_per_atom": 8.1, "centre_eV": -2.99, "lower_mark_eV": -5.8, "upper_mark_eV": -0.9}, "Ge 4s": {"electrons_per_atom": 1.4, "centre_eV": -9.09, "lower_mark_eV": -11.2, "upper_mark_eV": -4.2}, "Ge 4p": {"electrons_per_atom": 2.6, "centre_eV": -3.87, "lower_mark_eV": -7.3, "upper_mark_eV": -1.0}}, "states_at_the_fermi_level_per_eV_per_atom": 0.46, "mean_states_per_eV_per_atom_in_ranges_from_the_fermi_level": {"−1.5 to 0 eV": 0.81, "−0.3 to 0 eV": 0.56, "0 to 0.3 eV": 0.34, "0 to 1.5 eV": 0.27}, "shares_at_the_fermi_level_percent": {"Rh 4d": 42, "Ge 4p": 31, "Ir 5d": 16, "Ge 4s": 6, "the rest": 5}, "states_at_the_fermi_level_per_eV_per_atom_of_its_element": {"Rh 4d": 0.51, "Ir 5d": 0.6, "Ge 4s": 0.053, "Ge 4p": 0.29}}, "structure": {"cell": {"a": 5.644, "b": 3.379, "c": 6.386, "beta": 90.12}, "sites": [["Rh", "1a", 0, 0, 0], ["Rh", "1a", 0.5004, 0, 0.09], ["Rh", "1b", 0.0086, 0.5, 0.5899], ["Ir", "1b", 0.5091, 0.5, 0.5002], ["Ge", "1a", 0.3123, 0, 0.7279], ["Ge", "1a", 0.8116, 0, 0.3628], ["Ge", "1b", 0.1984, 0.5, 0.2251], ["Ge", "1b", 0.6969, 0.5, 0.8642]], "relaxed_in": "r²SCAN", "starting_structure": "a calculated one from the Open Quantum Materials Database"}, "ground_state": {"method": "r²SCAN", "program": "our DFT code", "energy_above_hull_meV_per_atom": 0, "magnetic_order": "none"}, "notes_on_the_results": {"notes": ["Within 1.5 eV of the Fermi level the density of states, per eV and atom and averaged over about 0.1 eV, is highest (1.23) at −1.20 eV. Within 1.5 eV of the Fermi level it is lowest (0.15) at +0.70 eV."]}, "run_times": {"this_property": ["Our DFT code, r²SCAN single point with density of states (8 atoms, 462 k-points, 2,508-point k-mesh for the density of states): 63 s on 16 vCPUs (AMD EPYC)."]}}